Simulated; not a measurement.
{"formula": "Na6OCl4", "space_group": "R-3c", "property": "electric field gradients and quadrupole couplings", "method": {"name": "r²SCAN", "program": "dft", "known_error": "In our tests on 74 crystals, 83 quadrupole couplings of various elements lay typically 10% from the measured ones, and within 25% four times in five, though small ones can be far off."}, "notes": ["The gradients are for atoms at rest. Vzz is the tensor's principal value of largest size. A coupling is the size of eQVzz/h, for the isotope's tabulated quadrupole moment Q (Stone, IAEA, INDC(NDS)-0833, 2021). A site's number counts its element's sites in the structure's order.", "The remaining notes are on the crystal's structure and ground state.", "The gap in r²SCAN is typically 20 to 30% too narrow, by our tests."], "values": {"sites": {"Na": {"Vzz_1e21_V_per_m2": -2.06, "asymmetry": 0.39, "isotope": "23Na", "quadrupole_coupling_size_MHz": 5.18, "highest_NQR_line_MHz": 2.66}, "O": {"Vzz_1e21_V_per_m2": -1.77, "asymmetry": 0.0, "isotope": "17O", "quadrupole_coupling_size_MHz": 1.1, "highest_NQR_line_MHz": 0.329}, "Cl1": {"Vzz_1e21_V_per_m2": -1.13, "asymmetry": 0.0, "Vzz_axis": "along c", "isotope": "35Cl", "quadrupole_coupling_size_MHz": 2.22, "highest_NQR_line_MHz": 1.11}, "Cl2": {"Vzz_1e21_V_per_m2": 1.27, "asymmetry": 0.01, "Vzz_axis": "at 89° to its shortest bond (to Na)", "isotope": "35Cl", "quadrupole_coupling_size_MHz": 2.51, "highest_NQR_line_MHz": 1.26}}}, "structure": {"cell": {"a": 10.851, "c": 13.409}, "sites": [["Na", "36f", 0.0262, 0.1776, 0.4021], ["O", "6b", 0, 0, 0], ["Cl", "6a", 0, 0, 0.25], ["Cl", "18e", 0.3544, 0, 0.25]], "relaxed_in": "r²SCAN", "starting_structure": "a calculated one from the Alexandria database"}, "ground_state": {"method": "r²SCAN", "program": "dft", "energy_above_hull_meV_per_atom": 44, "magnetic_order": "none"}, "notes_on_the_results": {"notes": ["By Löwdin's projections, Cl1's p orbital along the axis of Vzz holds 1.92 electrons, and the two across it 1.93 each on average; Cl2's p orbital along the axis of Vzz holds 1.92 electrons, and the two across it 1.92 each on average. These counts move charge from anions to cations, so they compare only between sites with like neighbours, and to about 0.03 electron. In our tests an imbalance of under 0.2 electron followed the gradient poorly."]}, "run_times": {"this_property": ["r²SCAN single point with electric field gradients (22 atoms, 108 k-points): 23 s on 4 vCPUs (Intel Xeon).", "r²SCAN single point (22 atoms, 108 k-points): 32 s on 4 vCPUs (Intel Xeon).", "Together these used 3.7 vCPU-minutes."]}}